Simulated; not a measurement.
{"formula": "MgIn12Bi6", "space_group": "R-3m", "property": "orbital make-up of the electronic states", "method": {"name": "r²SCAN+rVV10, with Löwdin's projections of the states", "program": "our DFT code", "known_error": "In our tests on 61 crystals, our DFT code and VASP agreed within 0.05 eV on a centre and 1 point on a share nine times in ten, but another choice of orbitals often changes a share by 10 to 60% of itself, and typically moves a centre by 0.1 eV, or by 0.3 for an early metal's d and 0.7 for a metal's p."}, "notes": ["Our DFT code projects the states on free atoms' orbitals, made orthogonal by Löwdin's method, and our own script averages over energy, so counts and shares are approximate.", "A shell's centre is the mean energy of the middle 80% of its filled states, over all its element's atoms, and its marks are the means around their 10% and 90% points. Its count includes its share of the bonds, so a formally empty shell has one too.", "Energies are from the Fermi level, and states are counted down to −17 eV. A shell may have gaps between its marks, so its centre is a mean and needn't be a level. Weight in a distant band can pull a mark far out, and the centre too.", "Densities of states are of both spins, and are converged to about 5%, except beside narrow peaks and in dips. Those at the Fermi level are averaged over about 0.1 eV, so beside a steep edge they take in its tail.", "The rest of the states lies in shells that aren't named, such as most elements' outer s, or in no orbital, as between the atoms. Most metals' empty p shells aren't projected on, so their neighbours' counts and shares take in part of that weight.", "These states are calculated without spin–orbit coupling, which would split Bi 6p and In 5p."], "values": {"filled_shells": {"In 5s": {"electrons_per_atom": 1.3, "centre_eV": -4.71, "lower_mark_eV": -7.9, "upper_mark_eV": -1.0}, "In 5p": {"electrons_per_atom": 1.7, "centre_eV": null, "lower_mark_eV": null, "upper_mark_eV": -0.6}, "Bi 6s": {"electrons_per_atom": 1.8, "centre_eV": -10.68, "lower_mark_eV": -12.1, "upper_mark_eV": -4.6}, "Bi 6p": {"electrons_per_atom": 3.2, "centre_eV": -2.64, "lower_mark_eV": -6.2, "upper_mark_eV": -0.5}}, "states_at_the_fermi_level_per_eV_per_atom": 0.53, "mean_states_per_eV_per_atom_in_ranges_from_the_fermi_level": {"−1.5 to 0 eV": 0.48, "−0.3 to 0 eV": 0.45, "0 to 0.3 eV": 0.45, "0 to 1.5 eV": 0.46}, "shares_at_the_fermi_level_percent": {"Bi 6p": 39, "In 5p": 37, "In 5s": 17, "Bi 6s": 2, "the rest": 3}, "states_at_the_fermi_level_per_eV_per_atom_of_its_element": {"In 5s": 0.15, "In 5p": 0.31, "Bi 6s": 0.041, "Bi 6p": 0.65}}, "structure": {"cell": {"a": 9.359, "c": 21.388}, "sites": [["Mg", "3a", 0, 0, 0], ["In", "18h", 0.1096, 0.8904, 0.4077], ["In", "18h", 0.1132, 0.8868, 0.1464], ["Bi", "18h", 0.1546, 0.8454, 0.7153]], "relaxed_in": "r²SCAN+rVV10", "starting_structure": "a calculated one from the Alexandria database"}, "ground_state": {"method": "r²SCAN+rVV10", "program": "our DFT code", "energy_above_hull_meV_per_atom": 93, "magnetic_order": "none"}, "notes_on_the_results": {"notes": ["Part of In 5p lies far down, among the s bands, which pull its lower mark down to −9.7 eV, and can pull its centre too, which comes out at −3.66 eV, so neither is given as a value.", "Within 1.5 eV of the Fermi level the density of states, per eV and atom and averaged over about 0.1 eV, is highest (0.55) at +0.55 eV. Within 1.5 eV of the Fermi level it is lowest (0.38) at +0.30 eV."]}, "run_times": {"this_property": ["Our DFT code, r²SCAN+rVV10 single point with density of states (19 atoms, 5×5×5 k-mesh, 9×9×9 k-mesh for the density of states): 2.8 min on 16 vCPUs (Intel Xeon)."]}}